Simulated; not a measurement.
{"formula": "Zr2Se", "space_group": "Pnnm", "property": "surface energy and work function", "of": {"face": "(1 0 0)", "termination": "Se, with Zr at 0.68 Å beneath it as cut"}, "method": {"name": "r²SCAN on a slab", "program": "dft", "known_error": "In our r²SCAN tests, work functions were 0.2 eV too low on average and up to 0.7 (37 faces of 16 crystals), and five elements' mean surface energies within 21% of measurement; compounds' are untested."}, "notes": ["The surface stress is rough: in our test on one face of a metal, it went from 0.8 to 1.9 N/m with the mesh and the thickness.", "The cut isn't flat, but goes round some atoms.", "The cut breaks 20.9 Zr–Se (2.74 to 3.40 Å) and 20.9 Zr–Zr (3.37 to 3.76 Å) bonds per nm², for the two new faces together.", "The slab is bare and stoichiometric. A learned potential (PET-OMat) chose its cut and starting positions, from which r²SCAN relaxed it. A reconstruction may have been missed, and no other thickness was tried."], "caution": "The crystal's structure or ground state is in some doubt; see the notes after the results.", "values": {"surface_energy_J_per_m2": 1.17, "work_function_eV": 3.83, "tensile_surface_stress_averaged_over_directions_N_per_m": 1.2, "outer_atoms_move_out_from_slab_middle_A": {"Se": -0.08}}, "structure": {"cell": {"a": 12.695, "b": 15.857, "c": 3.624}, "sites": [["Zr", "4g", 0.0322, 0.1105, 0], ["Zr", "4g", 0.0843, 0.5805, 0], ["Zr", "4g", 0.3002, 0.7038, 0], ["Zr", "4g", 0.3509, 0.4767, 0], ["Zr", "4g", 0.378, 0.9236, 0], ["Zr", "4g", 0.4213, 0.247, 0], ["Se", "4g", 0.078, 0.293, 0], ["Se", "4g", 0.1833, 0.8491, 0], ["Se", "4g", 0.2534, 0.0801, 0]], "relaxed_in": "r²SCAN", "starting_structure": "a measured one from the Crystallography Open Database", "slab": {"atoms": 36, "thickness_A": 12.7, "surface_cell": {"a": 3.62, "b": 15.86, "gamma": 90.0}}}, "ground_state": {"method": "r²SCAN", "program": "dft", "energy_above_hull_meV_per_atom": 0, "magnetic_order": "none"}, "notes_on_the_results": {"notes": ["The remaining notes are on the crystal's structure and ground state.", "Learned potentials relaxed some other structures of this formula and put them higher, and DFT didn't calculate them, so one may still be lower."]}, "run_times": {"this_property": ["The learned potential PET-OMat, first guess at the structure, which DFT may not use (36 atoms): 7 s on 4 vCPUs (AMD EPYC).", "The learned potential PET-OMat, screening and relaxations of candidate slabs, 4 runs: from 39 s (at most 112 atoms, 1 face) to 4.1 min (at most 112 atoms, 11 faces) on 16 vCPUs, summing to 7.0 min.", "r²SCAN relaxation in a fixed cell, 5 runs (cell with vacuum): from 92 s (36 atoms, 30 k-points, 6 steps) to 7.5 min (72 atoms, 20 k-points, 8 steps) on 16 vCPUs (AMD EPYC), summing to 20 min.", "r²SCAN single point, 8 runs: from 64 s (36 atoms, 315 k-points) to 4.7 min (72 atoms, 45 k-points, cell with vacuum) on 16 vCPUs (AMD EPYC), summing to 19 min.", "Together these used 12 vCPU-hours.", "These runs were for 5 cuts of its faces together."]}}